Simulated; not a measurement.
{"material": "amorphous SiO₂/largely crystalline HfO₂ with an oxide layer of 75% U and 25% B", "family": "dipole layers between amorphous silica and largely crystalline hafnia", "design": {"dopant": "U", "codopant": "B", "share": 25}, "added_cations_1e14_per_cm2": {"B": 1.81, "U": 5.44}, "method": "Learned potentials made this structure. NEP89 quenched the two films, and PET-MAD relaxed them, and then, with every mass set to 25 u, melted the middle of the stack at 5000 K, held it at 3200 K for 4.5 ps, cooled it to 1400 K in 9 ps and then to 100 K, and relaxed it. r²SCAN at 500 eV (PAW, Γ point, dipole correction) then relaxed it for up to 12 steps, towards 0.12 eV/Å. Atoms tagged 0 stayed where the potentials put them, and those tagged 2 moved as one body. The undoped stacks' and crystalline oxides' values were calculated beforehand in the DFT code, with the same PAW files. A threshold shift is the vacuum step of a blank, which is the same stack with a layer of HfO₂, less this stack's.", "check_against_measurements": "This method missed its check: for six elements, differences between mean shifts were 0.32 V off, where 0.25 was allowed and predicting no change gives 0.44. That supports a large change's direction, and not its size. The other quantities are unchecked. No measured shift was compared for B. No measured shift was compared for U.", "limits": "There is no silicon channel, gate metal or fixed charge, and the layer was put at the interface by hand. The potentials have no explicit long-range electrostatics. PET-MAD's energies favour large dipoles more than r²SCAN's do, so it probably exaggerates differences between layers. The slab's free faces can set its gap. The melt's height is fixed by an assumed volume for each oxide, which the added thickness mostly repeats.", "note": "This is one small glass. Its step scatters from glass to glass by 0.6 to 1.2 V, depending on the layer, so only the mean of many is a prediction. A state's shares are as the DFT code divides it among the atoms, and another division would give other shares.", "zero_of_the_shifts": "The blank only adds HfO₂ to HfO₂, which should shift nothing, yet its vacuum step lies 0.26 ± 0.05 V from that of the stack with no layer, for an unknown cause. So the zero of these shifts is unsure by about that much, and those from the blank were mostly more negative than the measured ones.", "threshold_shift_of_all_cells_V": {"mean": -0.336, "standard_error": 0.064, "cells": 117, "mean_from_the_stack_with_no_layer": -0.076}, "r2SCAN": {"vacuum_step_hafnia_less_silica_eV": -1.317, "slab_gap_eV": 1.787, "highest_filled_state_shares": {"O": 0.81, "Si": 0.0, "Hf": 0.01, "U": 0.18, "B": 0.0}, "lowest_empty_state_shares": {"O": 0.09, "Si": 0.0, "Hf": 0.0, "U": 0.9, "B": 0.0}, "threshold_shift_V": 0.051, "largest_force_left_eV_per_angstrom": 0.562, "dopants": {"B": {"effective_coordination_number": 2.99, "oxygen_bond_angstrom": 1.372, "share_of_its_oxygens_on_Si": 0.17, "share_of_its_oxygens_on_Hf": 0.33}, "U": {"effective_coordination_number": 3.93, "oxygen_bond_angstrom": 1.974, "share_of_its_oxygens_on_Si": 0.0, "share_of_its_oxygens_on_Hf": 0.58}}, "Si_O_Si_bridges": 46, "oxygens_on_one_Si": 4, "O_O_bonds": 0}, "structure_from_the_learned_potentials": {"cell_angstrom": [10.5, 10.5, 30.0], "elements": "O O Si O O O O O O Si Si O Si Si Si O O O Si O O O Si O O O Si Si O O Si O O O Si O Si O O Si O O O O O Si O Si O Si Si O O Si Si Si O O O O O Si O O O O Si Si O O O O Hf O O Hf Hf O O Hf O O O Hf O O O O O O O O O Hf O O O Hf Hf O O Hf O Hf O O Hf O Hf O Hf O O O Hf O Hf Hf O O O O O Hf Hf O Hf Hf Hf Hf O O O O O O Hf O O O O Hf O O O O U O O U O O B O O B O O U U O O O O O U O O U O O O O", "tags": "01111011100000101111101111100001011011100010001001100011011011101101010121122121111122211211222211222111122221212111122222112112111111221122222211111111111111111111111111111", "positions_angstrom": [[4.499, 5.243, 8.039], [2.016, 2.633, 9.669], [5.926, 4.372, 11.794], [6.049, 8.193, 11.935], [3.361, 7.972, 11.718], [5.368, 9.921, 7.869], [7.244, 4.459, 12.696], [9.67, 0.254, 9.971], [10.489, 6.06, 10.255], [0.792, 3.009, 8.689], [7.914, 2.068, 6.415], [8.447, 5.785, 8.548], [2.76, 0.124, 5.675], [0.438, 2.083, 5.904], [9.021, 6.591, 9.804], [2.792, 8.955, 5.261], [1.582, 4.518, 11.572], [9.169, 8.168, 9.458], [0.468, 5.62, 11.733], [8.1, 6.396, 11.118], [0.847, 8.861, 10.739], [0.823, 3.657, 5.52], [4.804, 7.209, 11.578], [6.065, 1.126, 9.858], [8.658, 9.176, 11.785], [8.153, 2.006, 11.275], [1.716, 1.205, 12.6], [3.788, 9.513, 8.062], [1.086, 4.467, 7.97], [6.609, 2.054, 5.41], [2.963, 7.455, 6.092], [1.703, 8.744, 16.544], [4.731, 3.863, 5.785], [5.635, 2.755, 11.908], [4.829, 5.249, 9.588], [4.02, 1.155, 5.256], [2.573, 3.431, 10.964], [2.04, 7.362, 19.738], [4.809, 6.812, 9.993], [8.201, 5.135, 7.091], [9.337, 1.757, 5.662], [6.716, 5.608, 6.522], [0.258, 1.576, 11.928], [8.079, 3.522, 7.119], [2.84, 0.066, 7.294], [6.01, 0.874, 8.284], [6.207, 4.615, 10.179], [5.057, 2.26, 5.942], [9.622, 5.495, 6.321], [9.644, 1.691, 10.737], [6.587, 1.557, 11.339], [3.342, 8.028, 7.569], [1.396, 0.926, 5.214], [5.08, 5.308, 6.51], [2.464, 9.144, 10.984], [8.285, 5.66, 12.56], [7.493, 1.018, 7.605], [2.418, 10.385, 12.006], [5.022, 5.707, 12.294], [1.676, 6.366, 6.109], [3.795, 4.282, 10.384], [7.167, 9.256, 12.485], [9.988, 2.873, 9.656], [4.261, 6.503, 5.711], [3.283, 9.55, 9.626], [9.708, 0.609, 16.545], [0.707, 5.04, 6.458], [9.754, 9.239, 10.54], [0.707, 1.94, 7.486], [2.768, 2.399, 12.198], [5.08, 1.998, 7.555], [6.497, 0.234, 12.257], [9.144, 4.746, 23.247], [5.686, 10.231, 21.183], [6.64, 0.378, 16.367], [3.892, 2.159, 24.352], [7.392, 2.16, 24.354], [1.729, 5.871, 16.827], [5.641, 6.108, 24.727], [8.639, 7.844, 15.232], [2.113, 4.991, 21.052], [4.277, 5.823, 18.304], [9.041, 5.183, 21.119], [0.74, 10.174, 15.575], [0.388, 8.883, 22.971], [9.145, 3.304, 24.776], [3.892, 8.882, 22.968], [0.969, 6.863, 12.628], [2.035, 3.364, 17.553], [3.896, 6.16, 22.768], [9.457, 8.307, 17.254], [4.557, 2.456, 17.733], [7.386, 8.881, 22.969], [9.137, 9.995, 23.254], [7.39, 6.162, 22.768], [9.138, 0.86, 24.726], [5.322, 1.935, 19.931], [0.487, 6.39, 20.634], [5.64, 9.998, 23.257], [7.397, 3.632, 22.96], [2.141, 3.301, 24.77], [0.575, 0.786, 20.658], [3.653, 10.202, 18.925], [8.796, 4.063, 19.343], [2.307, 1.901, 20.428], [0.392, 6.162, 22.767], [5.645, 4.748, 23.245], [5.641, 0.863, 24.733], [0.389, 7.405, 24.357], [4.285, 8.201, 17.375], [3.891, 7.406, 24.357], [2.151, 0.787, 16.851], [9.136, 8.55, 24.781], [5.802, 5.053, 21.174], [1.682, 3.574, 19.45], [7.263, 3.146, 17.971], [7.33, 6.612, 20.691], [0.39, 2.159, 24.351], [2.14, 6.106, 24.723], [3.894, 3.63, 22.958], [2.14, 0.86, 24.724], [0.388, 0.911, 22.767], [7.454, 5.684, 18.953], [7.204, 1.054, 20.587], [7.387, 7.406, 24.358], [9.702, 3.41, 17.543], [3.884, 0.545, 20.636], [2.14, 9.993, 23.252], [2.492, 8.788, 18.341], [4.102, 5.698, 20.382], [9.089, 10.392, 20.988], [8.776, 5.812, 16.357], [2.136, 10.04, 21.216], [7.294, 8.35, 19.156], [3.898, 0.911, 22.77], [2.14, 8.549, 24.779], [5.922, 7.084, 17.972], [10.45, 2.529, 19.875], [7.388, 0.912, 22.77], [0.392, 3.631, 22.956], [5.637, 8.553, 24.786], [2.144, 4.745, 23.245], [9.141, 6.108, 24.725], [5.643, 3.306, 24.772], [9.747, 4.941, 12.578], [0.117, 6.579, 14.818], [9.091, 9.187, 18.926], [0.554, 9.922, 19.063], [0.222, 5.091, 19.189], [10.126, 4.668, 15.802], [3.728, 3.883, 15.378], [1.549, 0.976, 14.204], [4.645, 2.774, 19.025], [2.484, 6.575, 14.406], [3.868, 3.769, 19.624], [1.206, 6.712, 13.979], [5.279, 6.109, 15.988], [4.337, 0.864, 15.15], [3.447, 6.061, 16.232], [3.075, 2.263, 16.11], [7.275, 9.149, 14.105], [6.892, 8.11, 16.445], [9.379, 7.627, 20.423], [4.423, 8.554, 14.607], [7.914, 2.806, 20.551], [8.252, 1.923, 16.916], [5.407, 7.243, 20.05], [9.968, 9.14, 14.569], [5.48, 9.64, 15.554], [7.981, 0.579, 18.742], [0.915, 3.624, 15.067], [8.593, 3.047, 15.314], [8.099, 6.673, 13.757]]}, "structure_after_r2SCAN": {"cell_angstrom": [10.5, 10.5, 30.0], "elements": "O O Si O O O O O O Si Si O Si Si Si O O O Si O O O Si O O O Si Si O O Si O O O Si O Si O O Si O O O O O Si O Si O Si Si O O Si Si Si O O O O O Si O O O O Si Si O O O O Hf O O Hf Hf O O Hf O O O Hf O O O O O O O O O Hf O O O Hf Hf O O Hf O Hf O O Hf O Hf O Hf O O O Hf O Hf Hf O O O O O Hf Hf O Hf Hf Hf Hf O O O O O O Hf O O O O Hf O O O O U O O U O O B O O B O O U U O O O O O U O O U O O O O", "tags": "01111011100000101111101111100001011011100010001001100011011011101101010121122121111122211211222211222111122221212111122222112112111111221122222211111111111111111111111111111", "positions_angstrom": [[4.499, 5.243, 8.039], [2.072, 2.629, 9.591], [6.058, 4.489, 11.803], [6.159, 8.262, 11.865], [3.471, 8.062, 11.707], [5.368, 9.921, 7.869], [7.334, 4.634, 12.758], [9.758, 0.291, 9.871], [10.551, 6.073, 10.204], [0.792, 3.009, 8.689], [7.914, 2.068, 6.415], [8.447, 5.785, 8.548], [2.76, 0.124, 5.675], [0.438, 2.083, 5.904], [9.074, 6.604, 9.783], [2.792, 8.955, 5.261], [1.58, 4.425, 11.481], [9.247, 8.177, 9.398], [0.571, 5.612, 11.662], [8.201, 6.489, 11.15], [0.906, 8.891, 10.716], [0.823, 3.657, 5.52], [4.897, 7.29, 11.531], [6.067, 1.162, 9.863], [8.724, 9.284, 11.678], [8.207, 1.982, 11.256], [1.787, 1.286, 12.535], [3.788, 9.513, 8.062], [1.086, 4.467, 7.97], [6.609, 2.054, 5.41], [2.963, 7.455, 6.092], [1.946, 9.703, 16.635], [4.731, 3.863, 5.785], [5.77, 2.867, 11.93], [4.887, 5.294, 9.575], [4.02, 1.155, 5.256], [2.648, 3.431, 10.868], [2.294, 8.029, 19.74], [4.874, 6.867, 9.955], [8.201, 5.135, 7.091], [9.337, 1.757, 5.662], [6.716, 5.608, 6.522], [0.326, 1.597, 11.86], [8.079, 3.522, 7.119], [2.84, 0.066, 7.294], [6.01, 0.874, 8.284], [6.282, 4.692, 10.177], [5.057, 2.26, 5.942], [9.622, 5.495, 6.321], [9.693, 1.694, 10.696], [6.626, 1.618, 11.323], [3.342, 8.028, 7.569], [1.396, 0.926, 5.214], [5.08, 5.308, 6.51], [2.514, 9.192, 10.991], [8.432, 5.797, 12.623], [7.493, 1.018, 7.605], [2.438, 10.394, 12.062], [5.114, 5.804, 12.267], [1.676, 6.366, 6.109], [3.852, 4.339, 10.371], [7.26, 9.341, 12.396], [10.0, 2.913, 9.654], [4.261, 6.503, 5.711], [3.31, 9.601, 9.627], [9.607, 1.062, 16.588], [0.707, 5.04, 6.458], [9.833, 9.277, 10.446], [0.707, 1.94, 7.486], [2.903, 2.388, 12.073], [5.08, 1.998, 7.555], [6.497, 0.305, 12.276], [9.28, 5.557, 23.148], [5.806, 11.01, 21.079], [6.811, 1.002, 15.92], [4.029, 2.97, 24.253], [7.529, 2.971, 24.255], [2.392, 7.19, 16.768], [5.778, 6.919, 24.628], [8.878, 8.153, 15.226], [2.226, 5.713, 20.946], [4.481, 6.71, 18.245], [9.211, 5.964, 21.007], [0.73, 10.758, 15.608], [0.525, 9.693, 22.872], [9.281, 4.115, 24.677], [4.028, 9.692, 22.868], [1.253, 6.801, 12.506], [2.128, 4.558, 17.287], [4.032, 6.971, 22.669], [9.783, 8.868, 17.297], [4.461, 3.162, 17.677], [7.523, 9.691, 22.87], [9.273, 10.805, 23.155], [7.526, 6.973, 22.669], [9.274, 1.671, 24.627], [5.387, 2.682, 19.806], [0.623, 7.146, 20.521], [5.776, 10.809, 23.158], [7.533, 4.442, 22.861], [2.278, 4.112, 24.671], [0.687, 1.647, 20.554], [3.821, 10.613, 18.872], [8.968, 4.8, 19.241], [2.463, 2.555, 19.912], [0.529, 6.973, 22.668], [5.781, 5.559, 23.146], [5.777, 1.674, 24.634], [0.525, 8.216, 24.258], [4.741, 8.871, 17.048], [4.027, 8.217, 24.258], [1.902, 1.85, 16.79], [9.273, 9.361, 24.682], [5.944, 5.83, 21.088], [1.856, 4.404, 19.297], [7.382, 3.942, 17.75], [7.567, 7.419, 20.635], [0.527, 2.969, 24.251], [2.276, 6.917, 24.624], [4.031, 4.441, 22.859], [2.277, 1.67, 24.624], [0.525, 1.722, 22.668], [7.651, 6.43, 18.892], [7.295, 1.842, 20.502], [7.523, 8.216, 24.259], [9.92, 3.755, 17.633], [3.978, 1.203, 20.451], [2.276, 10.804, 23.152], [2.987, 9.06, 18.125], [4.271, 6.52, 20.325], [9.19, 11.25, 20.843], [9.262, 6.278, 16.524], [2.215, 10.891, 21.131], [7.506, 9.099, 19.049], [4.034, 1.722, 22.67], [2.276, 9.36, 24.68], [6.292, 7.734, 17.924], [10.656, 3.508, 20.044], [7.524, 1.722, 22.671], [0.529, 4.442, 22.857], [5.774, 9.364, 24.686], [2.28, 5.556, 23.146], [9.277, 6.919, 24.626], [5.779, 4.117, 24.672], [9.858, 5.031, 12.558], [0.51, 6.811, 14.748], [9.256, 9.995, 18.782], [0.528, 10.846, 18.962], [0.363, 5.903, 18.99], [10.604, 5.071, 15.969], [4.115, 4.305, 15.19], [1.624, 1.297, 14.139], [4.692, 3.529, 18.954], [2.837, 6.75, 14.274], [4.004, 4.6, 19.516], [1.542, 6.818, 13.847], [5.817, 6.466, 16.062], [4.285, 1.121, 15.323], [3.972, 6.637, 16.02], [3.128, 2.935, 15.974], [7.479, 9.276, 13.998], [7.267, 8.693, 16.394], [9.566, 8.442, 20.353], [4.754, 8.763, 14.507], [7.993, 3.604, 20.399], [8.274, 2.567, 16.812], [5.653, 8.022, 19.988], [10.166, 9.488, 14.619], [5.697, 10.126, 15.288], [7.928, 1.344, 18.607], [1.24, 4.032, 14.9], [8.985, 3.662, 15.314], [8.389, 6.821, 13.832]]}, "run_times": ["melt and quench of 2 cells with the learned potential PET-MAD, 64 runs (173 atoms): 2,401 to 6,276 s each on 4 vCPUs (AMD EPYC, Intel Xeon).", "r²SCAN relaxation, 126 runs (173 atoms): 574 to 7,458 s each on 16 vCPUs (AMD EPYC, Intel Xeon).", "HSE06 single point, 4 runs (173 atoms): 693 to 2,666 s each on 16 vCPUs (AMD EPYC, Intel Xeon)."]}